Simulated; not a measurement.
{"series": "On surfaces of ZrF₄, AlCl(CH₃)₂ hands one CH₃ to a metal atom, and leaves with one of the surface's halogen atoms", "what_changes": "the face or the site", "about": "These values are gathered from the members' own records, and the series may have further members that aren't given here. A pair of members is compared in the methods that have both. The methods disagree on it if two put it in opposite orders, each by more than any stated margin, and it's otherwise too close to tell if one is within that margin. Signs are counted likewise. A percentage is null where the mean size is within the margin. Agreement between methods doesn't show that they're right.", "quantities": [{"quantity": "the barrier from the lowest earlier minimum on the surface to the saddle, in eV", "methods_and_checks": ["A model of a step in thermal atomic layer etching. Materials and reagents are varied systematically, so this pair needn't be a known or workable etch. A star marks what is bound to the surface. Each gas is the one written molecule, though some would condense or form dimers, as those of Al and Ga do strongly. Plane-wave PAW DFT on slabs in the DFT code, with no zero-point terms. A learned potential proposed the structures, r²SCAN+rVV10 converged them, and any other method is a single point on those. This sort missed our check against the temperatures at which chlorosilanes begin to exchange Cl for F on fluoride powders, which tests only an order. Over 14 cases, the path's highest point over the free reagent in r²SCAN+rVV10 put 16 of 22 like pairs (73%) in the measured order, where the mark was 75% and chance gives 50%. No other reagent or sort of surface was tested. Si(CH₃)₄, which doesn't react, lay above SiCl₄ on 5 of the 5 fluorides that have both values, where the mark was 5 of 6. No single step's measured barrier was found. RPBE has no dispersion term, so can put a state that dispersion binds, as it does a large adsorbed molecule, far too high. The methods' agreement is therefore also counted without it. A search with twice the effort and another seed led DFT to a highest saddle or a product over 0.1 eV lower in 8 of 28 repeated cases (by up to 1.19 eV), and to another sort of outcome in 3. On bare oxides alone, it found a lower one in 4 of 7. "], "members": [{"member": "β-ZrF₄(-111)", "note": "F* + AlCl(CH₃)₂ → CH₃* + AlFCl(CH₃). Al goes to a terminal F of the same Zr atom. The Al–F bond is already made at the path's start, and its forming may have a barrier. In r²SCAN+rVV10 this path's own products lie 1.4 eV above the saddle. No path was converged up to one of its minima, so a higher saddle may lie there. Its own record lists a doubt. It counts from the gas bound at another site.", "r²SCAN+rVV10": 0.55, "HSE06-D3(BJ)": 0.67, "rev-vdW-DF2": 0.67, "RPBE": 0.7, "ωB97M-V": 0.59}, {"member": "β-ZrF₄(100)", "note": "F* + AlCl(CH₃)₂ → CH₃* + AlFCl(CH₃). Al goes to a terminal F of the same Zr atom. The Al–F bond is already made at the path's start, and its forming may have a barrier. In r²SCAN+rVV10 this path's own products lie 1.3 eV above the saddle. No path was converged up to one of its minima, so a higher saddle may lie there. Its own record lists a doubt. It counts from the gas bound at another site.", "r²SCAN+rVV10": 0.9, "HSE06-D3(BJ)": 0.93, "rev-vdW-DF2": 0.9, "RPBE": 0.87, "ωB97M-V": 0.89}, {"member": "β-ZrF₄(100) with one added ZrF₄ unit", "note": "No reliable value was found."}], "agreement": {"margin": 0.03, "all methods but RPBE": {"on_each_member's_sign": {"agree": 2, "disagree": 0}, "on_each_pair's_order": {"agree": 1, "disagree": 0}}, "all methods": {"on_each_member's_sign": {"agree": 2, "disagree": 0}, "on_each_pair's_order": {"agree": 1, "disagree": 0}}, "HSE06-D3(BJ) against r²SCAN+rVV10": {"on_each_member's_sign": {"agree": 2, "disagree": 0}, "on_each_pair's_order": {"agree": 1, "disagree": 0}, "mean_difference": 0.075, "mean_absolute_difference_as_percent_of_the_mean_size": 10.3, "mean_absolute_difference_in_changes_between_members_as_percent_of_their_mean_size": 25.7}, "rev-vdW-DF2 against r²SCAN+rVV10": {"on_each_member's_sign": {"agree": 2, "disagree": 0}, "on_each_pair's_order": {"agree": 1, "disagree": 0}, "mean_difference": 0.06, "mean_absolute_difference_as_percent_of_the_mean_size": 8.3, "mean_absolute_difference_in_changes_between_members_as_percent_of_their_mean_size": 34.3}, "ωB97M-V against r²SCAN+rVV10": {"on_each_member's_sign": {"agree": 2, "disagree": 0}, "on_each_pair's_order": {"agree": 1, "disagree": 0}, "mean_difference": 0.015, "mean_absolute_difference_as_percent_of_the_mean_size": 3.4, "mean_absolute_difference_in_changes_between_members_as_percent_of_their_mean_size": 14.3}, "RPBE against r²SCAN+rVV10": {"on_each_member's_sign": {"agree": 2, "disagree": 0}, "on_each_pair's_order": {"agree": 1, "disagree": 0}, "mean_difference": 0.06, "mean_absolute_difference_as_percent_of_the_mean_size": 12.4, "mean_absolute_difference_in_changes_between_members_as_percent_of_their_mean_size": 51.4}}}, {"quantity": "the largest rise on the whole way from the reactants to the products, any desorption included, in eV", "methods_and_checks": ["A model of a step in thermal atomic layer etching. Materials and reagents are varied systematically, so this pair needn't be a known or workable etch. A star marks what is bound to the surface. Each gas is the one written molecule, though some would condense or form dimers, as those of Al and Ga do strongly. Plane-wave PAW DFT on slabs in the DFT code, with no zero-point terms. A learned potential proposed the structures, r²SCAN+rVV10 converged them, and any other method is a single point on those. This sort missed our check against the temperatures at which chlorosilanes begin to exchange Cl for F on fluoride powders, which tests only an order. Over 14 cases, the path's highest point over the free reagent in r²SCAN+rVV10 put 16 of 22 like pairs (73%) in the measured order, where the mark was 75% and chance gives 50%. No other reagent or sort of surface was tested. Si(CH₃)₄, which doesn't react, lay above SiCl₄ on 5 of the 5 fluorides that have both values, where the mark was 5 of 6. No single step's measured barrier was found. RPBE has no dispersion term, so can put a state that dispersion binds, as it does a large adsorbed molecule, far too high. The methods' agreement is therefore also counted without it. A search with twice the effort and another seed led DFT to a highest saddle or a product over 0.1 eV lower in 8 of 28 repeated cases (by up to 1.19 eV), and to another sort of outcome in 3. On bare oxides alone, it found a lower one in 4 of 7. "], "members": [{"member": "β-ZrF₄(-111)", "note": "F* + AlCl(CH₃)₂ → CH₃* + AlFCl(CH₃). Al goes to a terminal F of the same Zr atom. The Al–F bond is already made at the path's start, and its forming may have a barrier. In r²SCAN+rVV10 this path's own products lie 1.4 eV above the saddle. No path was converged up to one of its minima, so a higher saddle may lie there. In r²SCAN+rVV10 it is the leaving molecule's desorption (with any later settling of the surface), after the exchange, from the most strongly bound state that a separate search found, into which no path was calculated. Along the path alone it's 1.93 eV. Its own record lists a doubt.", "r²SCAN+rVV10": 2.24, "HSE06-D3(BJ)": 2.09, "rev-vdW-DF2": 1.79, "RPBE": 0.8, "ωB97M-V": 2.18}, {"member": "β-ZrF₄(100)", "note": "F* + AlCl(CH₃)₂ → CH₃* + AlFCl(CH₃). Al goes to a terminal F of the same Zr atom. The Al–F bond is already made at the path's start, and its forming may have a barrier. In r²SCAN+rVV10 this path's own products lie 1.3 eV above the saddle. No path was converged up to one of its minima, so a higher saddle may lie there. Its own record lists a doubt. It counts from the gas bound at another site.", "r²SCAN+rVV10": 2.22, "HSE06-D3(BJ)": 2.13, "rev-vdW-DF2": 1.92, "RPBE": 1.0, "ωB97M-V": 2.18}, {"member": "β-ZrF₄(100) with one added ZrF₄ unit", "note": "F* + AlCl(CH₃)₂ → CH₃* + AlFCl(CH₃). Al goes to a terminal F of the same Zr atom. The Al–F bond is already made at the path's start, and its forming may have a barrier. In r²SCAN+rVV10 this path's own products lie 1.2 eV above the saddle. No path was converged up to one of its minima, so a higher saddle may lie there. Its starting surface lies 0.1 eV above its lowest form. In r²SCAN+rVV10 it is the leaving molecule's desorption (with any later settling of the surface), after the exchange, from the most strongly bound state that was found, into which no path was calculated. Along the path alone it's 2.27 eV. Its own record lists a doubt. ", "r²SCAN+rVV10": 2.68, "HSE06-D3(BJ)": 2.5, "rev-vdW-DF2": 2.13, "RPBE": 1.0, "ωB97M-V": 2.67}], "agreement": {"margin": 0.03, "all methods but RPBE": {"on_each_member's_sign": {"agree": 3, "disagree": 0}, "on_each_pair's_order": {"agree": 2, "disagree": 0, "too_close_to_tell": 1}}, "all methods": {"on_each_member's_sign": {"agree": 3, "disagree": 0}, "on_each_pair's_order": {"agree": 1, "disagree": 0, "too_close_to_tell": 2}}, "HSE06-D3(BJ) against r²SCAN+rVV10": {"on_each_member's_sign": {"agree": 3, "disagree": 0}, "on_each_pair's_order": {"agree": 2, "disagree": 0, "too_close_to_tell": 1}, "mean_difference": -0.14, "mean_absolute_difference_as_percent_of_the_mean_size": 5.9, "mean_absolute_difference_in_changes_between_members_as_percent_of_their_mean_size": 19.6}, "rev-vdW-DF2 against r²SCAN+rVV10": {"on_each_member's_sign": {"agree": 3, "disagree": 0}, "on_each_pair's_order": {"agree": 2, "disagree": 0, "too_close_to_tell": 1}, "mean_difference": -0.433, "mean_absolute_difference_as_percent_of_the_mean_size": 18.2, "mean_absolute_difference_in_changes_between_members_as_percent_of_their_mean_size": 54.3}, "ωB97M-V against r²SCAN+rVV10": {"on_each_member's_sign": {"agree": 3, "disagree": 0}, "on_each_pair's_order": {"agree": 2, "disagree": 0, "too_close_to_tell": 1}, "mean_difference": -0.0367, "mean_absolute_difference_as_percent_of_the_mean_size": 1.5, "mean_absolute_difference_in_changes_between_members_as_percent_of_their_mean_size": 10.9}, "RPBE against r²SCAN+rVV10": {"on_each_member's_sign": {"agree": 3, "disagree": 0}, "on_each_pair's_order": {"agree": 1, "disagree": 0, "too_close_to_tell": 2}, "mean_difference": -1.45, "mean_absolute_difference_as_percent_of_the_mean_size": 60.8, "mean_absolute_difference_in_changes_between_members_as_percent_of_their_mean_size": 100.0}}}, {"quantity": "the saddle's energy from the gas, in eV", "methods_and_checks": ["A model of a step in thermal atomic layer etching. Materials and reagents are varied systematically, so this pair needn't be a known or workable etch. A star marks what is bound to the surface. Each gas is the one written molecule, though some would condense or form dimers, as those of Al and Ga do strongly. Plane-wave PAW DFT on slabs in the DFT code, with no zero-point terms. A learned potential proposed the structures, r²SCAN+rVV10 converged them, and any other method is a single point on those. This sort missed our check against the temperatures at which chlorosilanes begin to exchange Cl for F on fluoride powders, which tests only an order. Over 14 cases, the path's highest point over the free reagent in r²SCAN+rVV10 put 16 of 22 like pairs (73%) in the measured order, where the mark was 75% and chance gives 50%. No other reagent or sort of surface was tested. Si(CH₃)₄, which doesn't react, lay above SiCl₄ on 5 of the 5 fluorides that have both values, where the mark was 5 of 6. No single step's measured barrier was found. RPBE has no dispersion term, so can put a state that dispersion binds, as it does a large adsorbed molecule, far too high. The methods' agreement is therefore also counted without it. A search with twice the effort and another seed led DFT to a highest saddle or a product over 0.1 eV lower in 8 of 28 repeated cases (by up to 1.19 eV), and to another sort of outcome in 3. On bare oxides alone, it found a lower one in 4 of 7. "], "members": [{"member": "β-ZrF₄(-111)", "note": "F* + AlCl(CH₃)₂ → CH₃* + AlFCl(CH₃). Al goes to a terminal F of the same Zr atom. The Al–F bond is already made at the path's start, and its forming may have a barrier. In r²SCAN+rVV10 this path's own products lie 1.4 eV above the saddle. No path was converged up to one of its minima, so a higher saddle may lie there. Its own record lists a doubt.", "r²SCAN+rVV10": -0.89, "HSE06-D3(BJ)": -0.73, "rev-vdW-DF2": -0.45, "RPBE": 0.8, "ωB97M-V": -0.81}, {"member": "β-ZrF₄(100)", "note": "F* + AlCl(CH₃)₂ → CH₃* + AlFCl(CH₃). Al goes to a terminal F of the same Zr atom. The Al–F bond is already made at the path's start, and its forming may have a barrier. In r²SCAN+rVV10 this path's own products lie 1.3 eV above the saddle. No path was converged up to one of its minima, so a higher saddle may lie there. Its own record lists a doubt.", "r²SCAN+rVV10": -0.92, "HSE06-D3(BJ)": -0.81, "rev-vdW-DF2": -0.56, "RPBE": 0.48, "ωB97M-V": -0.89}, {"member": "β-ZrF₄(100) with one added ZrF₄ unit", "note": "No reliable value was found."}], "agreement": {"margin": 0.03, "all methods but RPBE": {"on_each_member's_sign": {"agree": 2, "disagree": 0}, "on_each_pair's_order": {"agree": 0, "disagree": 0, "too_close_to_tell": 1}}, "all methods": {"on_each_member's_sign": {"agree": 0, "disagree": 2}, "on_each_pair's_order": {"agree": 0, "disagree": 0, "too_close_to_tell": 1}}, "HSE06-D3(BJ) against r²SCAN+rVV10": {"on_each_member's_sign": {"agree": 2, "disagree": 0}, "on_each_pair's_order": {"agree": 0, "disagree": 0, "too_close_to_tell": 1}, "mean_difference": 0.135, "mean_absolute_difference_as_percent_of_the_mean_size": 14.9, "mean_absolute_difference_in_changes_between_members_as_percent_of_their_mean_size": 166.7}, "rev-vdW-DF2 against r²SCAN+rVV10": {"on_each_member's_sign": {"agree": 2, "disagree": 0}, "on_each_pair's_order": {"agree": 0, "disagree": 0, "too_close_to_tell": 1}, "mean_difference": 0.4, "mean_absolute_difference_as_percent_of_the_mean_size": 44.2, "mean_absolute_difference_in_changes_between_members_as_percent_of_their_mean_size": 266.7}, "ωB97M-V against r²SCAN+rVV10": {"on_each_member's_sign": {"agree": 2, "disagree": 0}, "on_each_pair's_order": {"agree": 0, "disagree": 0, "too_close_to_tell": 1}, "mean_difference": 0.055, "mean_absolute_difference_as_percent_of_the_mean_size": 6.1, "mean_absolute_difference_in_changes_between_members_as_percent_of_their_mean_size": 166.7}, "RPBE against r²SCAN+rVV10": {"on_each_member's_sign": {"agree": 0, "disagree": 2}, "on_each_pair's_order": {"agree": 0, "disagree": 0, "too_close_to_tell": 1}, "mean_difference": 1.54, "mean_absolute_difference_as_percent_of_the_mean_size": 170.7, "mean_absolute_difference_in_changes_between_members_as_percent_of_their_mean_size": 966.7}}}, {"quantity": "the adsorption energy, in eV", "methods_and_checks": ["A model of a step in thermal atomic layer etching. Materials and reagents are varied systematically, so this pair needn't be a known or workable etch. A star marks what is bound to the surface. Each gas is the one written molecule, though some would condense or form dimers, as those of Al and Ga do strongly. Plane-wave PAW DFT on slabs in the DFT code, with no zero-point terms. A learned potential proposed the structures, r²SCAN+rVV10 converged them, and any other method is a single point on those. This sort missed our check against the temperatures at which chlorosilanes begin to exchange Cl for F on fluoride powders, which tests only an order. Over 14 cases, the path's highest point over the free reagent in r²SCAN+rVV10 put 16 of 22 like pairs (73%) in the measured order, where the mark was 75% and chance gives 50%. No other reagent or sort of surface was tested. Si(CH₃)₄, which doesn't react, lay above SiCl₄ on 5 of the 5 fluorides that have both values, where the mark was 5 of 6. No single step's measured barrier was found. RPBE has no dispersion term, so can put a state that dispersion binds, as it does a large adsorbed molecule, far too high. The methods' agreement is therefore also counted without it. A search with twice the effort and another seed led DFT to a highest saddle or a product over 0.1 eV lower in 8 of 28 repeated cases (by up to 1.19 eV), and to another sort of outcome in 3. On bare oxides alone, it found a lower one in 4 of 7. "], "members": [{"member": "β-ZrF₄(-111)", "note": "F* + AlCl(CH₃)₂ → CH₃* + AlFCl(CH₃). The gas is bound as an adduct, by its Al to the surface's F. Its own record lists a doubt.", "r²SCAN+rVV10": -1.44, "HSE06-D3(BJ)": -1.4, "rev-vdW-DF2": -1.12, "RPBE": 0.1, "ωB97M-V": -1.41}, {"member": "β-ZrF₄(100)", "note": "F* + AlCl(CH₃)₂ → CH₃* + AlFCl(CH₃). The gas is bound as an adduct, by its Al to the surface's F. Its own record lists a doubt.", "r²SCAN+rVV10": -1.81, "HSE06-D3(BJ)": -1.74, "rev-vdW-DF2": -1.46, "RPBE": -0.39, "ωB97M-V": -1.78}, {"member": "β-ZrF₄(100) with one added ZrF₄ unit", "note": "F* + AlCl(CH₃)₂ → CH₃* + AlFCl(CH₃). The gas is bound as an adduct, by its Al to the surface's F. Its starting surface lies 0.1 eV above its lowest form. Its own record lists a doubt.", "r²SCAN+rVV10": -1.87, "HSE06-D3(BJ)": -1.75, "rev-vdW-DF2": -1.46, "RPBE": -0.09, "ωB97M-V": -1.89}], "agreement": {"margin": 0.03, "all methods but RPBE": {"on_each_member's_sign": {"agree": 3, "disagree": 0}, "on_each_pair's_order": {"agree": 2, "disagree": 0, "too_close_to_tell": 1}}, "all methods": {"on_each_member's_sign": {"agree": 2, "disagree": 1}, "on_each_pair's_order": {"agree": 2, "disagree": 1}}, "HSE06-D3(BJ) against r²SCAN+rVV10": {"on_each_member's_sign": {"agree": 3, "disagree": 0}, "on_each_pair's_order": {"agree": 2, "disagree": 0, "too_close_to_tell": 1}, "mean_difference": 0.0767, "mean_absolute_difference_as_percent_of_the_mean_size": 4.5, "mean_absolute_difference_in_changes_between_members_as_percent_of_their_mean_size": 18.6}, "rev-vdW-DF2 against r²SCAN+rVV10": {"on_each_member's_sign": {"agree": 3, "disagree": 0}, "on_each_pair's_order": {"agree": 2, "disagree": 0, "too_close_to_tell": 1}, "mean_difference": 0.36, "mean_absolute_difference_as_percent_of_the_mean_size": 21.1, "mean_absolute_difference_in_changes_between_members_as_percent_of_their_mean_size": 20.9}, "ωB97M-V against r²SCAN+rVV10": {"on_each_member's_sign": {"agree": 3, "disagree": 0}, "on_each_pair's_order": {"agree": 3, "disagree": 0}, "mean_difference": 0.0133, "mean_absolute_difference_as_percent_of_the_mean_size": 1.6, "mean_absolute_difference_in_changes_between_members_as_percent_of_their_mean_size": 11.6}, "RPBE against r²SCAN+rVV10": {"on_each_member's_sign": {"agree": 2, "disagree": 1}, "on_each_pair's_order": {"agree": 2, "disagree": 1}, "mean_difference": 1.58, "mean_absolute_difference_as_percent_of_the_mean_size": 92.6, "mean_absolute_difference_in_changes_between_members_as_percent_of_their_mean_size": 83.7}}}, {"quantity": "the reaction energy, in eV", "methods_and_checks": ["A model of a step in thermal atomic layer etching. Materials and reagents are varied systematically, so this pair needn't be a known or workable etch. A star marks what is bound to the surface. Each gas is the one written molecule, though some would condense or form dimers, as those of Al and Ga do strongly. Plane-wave PAW DFT on slabs in the DFT code, with no zero-point terms. A learned potential proposed the structures, r²SCAN+rVV10 converged them, and any other method is a single point on those. This sort missed our check against the temperatures at which chlorosilanes begin to exchange Cl for F on fluoride powders, which tests only an order. Over 14 cases, the path's highest point over the free reagent in r²SCAN+rVV10 put 16 of 22 like pairs (73%) in the measured order, where the mark was 75% and chance gives 50%. No other reagent or sort of surface was tested. Si(CH₃)₄, which doesn't react, lay above SiCl₄ on 5 of the 5 fluorides that have both values, where the mark was 5 of 6. No single step's measured barrier was found. RPBE has no dispersion term, so can put a state that dispersion binds, as it does a large adsorbed molecule, far too high. The methods' agreement is therefore also counted without it. A search with twice the effort and another seed led DFT to a highest saddle or a product over 0.1 eV lower in 8 of 28 repeated cases (by up to 1.19 eV), and to another sort of outcome in 3. On bare oxides alone, it found a lower one in 4 of 7. "], "members": [{"member": "β-ZrF₄(-111)", "note": "F* + AlCl(CH₃)₂ → CH₃* + AlFCl(CH₃). Its own record lists a doubt.", "r²SCAN+rVV10": 0.49, "HSE06-D3(BJ)": 0.5, "rev-vdW-DF2": 0.53, "RPBE": 0.63, "ωB97M-V": 0.49}, {"member": "β-ZrF₄(100)", "note": "F* + AlCl(CH₃)₂ → CH₃* + AlFCl(CH₃). Its own record lists a doubt.", "r²SCAN+rVV10": 0.4, "HSE06-D3(BJ)": 0.39, "rev-vdW-DF2": 0.46, "RPBE": 0.61, "ωB97M-V": 0.41}, {"member": "β-ZrF₄(100) with one added ZrF₄ unit", "note": "F* + AlCl(CH₃)₂ → CH₃* + AlFCl(CH₃). The surfaces before and after are each in the lowest form that was found with the ligand on that atom, and not the path's own. Any moves count from a rebuilt surface, 0.06 eV below the prepared one in r²SCAN+rVV10, in which the Zr atom has 6 F as neighbours. r²SCAN+rVV10 chose those forms, and in rev-vdW-DF2, RPBE and HSE06-D3(BJ) the path's own starting surface is lower. Its own record lists a doubt.", "r²SCAN+rVV10": 0.46, "rev-vdW-DF2": 0.3, "RPBE": -0.17, "HSE06-D3(BJ)": 0.27, "ωB97M-V": 0.5}], "agreement": {"margin": 0.03, "all methods but RPBE": {"on_each_member's_sign": {"agree": 3, "disagree": 0}, "on_each_pair's_order": {"agree": 1, "disagree": 1, "too_close_to_tell": 1}}, "all methods": {"on_each_member's_sign": {"agree": 2, "disagree": 1}, "on_each_pair's_order": {"agree": 0, "disagree": 1, "too_close_to_tell": 2}}, "HSE06-D3(BJ) against r²SCAN+rVV10": {"on_each_member's_sign": {"agree": 3, "disagree": 0}, "on_each_pair's_order": {"agree": 1, "disagree": 1, "too_close_to_tell": 1}, "mean_difference": -0.0633, "mean_absolute_difference_as_percent_of_the_mean_size": 15.6, "mean_absolute_difference_in_changes_between_members_as_percent_of_their_mean_size": 222.2}, "rev-vdW-DF2 against r²SCAN+rVV10": {"on_each_member's_sign": {"agree": 3, "disagree": 0}, "on_each_pair's_order": {"agree": 1, "disagree": 1, "too_close_to_tell": 1}, "mean_difference": -0.02, "mean_absolute_difference_as_percent_of_the_mean_size": 19.3, "mean_absolute_difference_in_changes_between_members_as_percent_of_their_mean_size": 244.4}, "ωB97M-V against r²SCAN+rVV10": {"on_each_member's_sign": {"agree": 3, "disagree": 0}, "on_each_pair's_order": {"agree": 2, "disagree": 0, "too_close_to_tell": 1}, "mean_difference": 0.0167, "mean_absolute_difference_as_percent_of_the_mean_size": 3.7, "mean_absolute_difference_in_changes_between_members_as_percent_of_their_mean_size": 44.4}, "RPBE against r²SCAN+rVV10": {"on_each_member's_sign": {"agree": 2, "disagree": 1}, "on_each_pair's_order": {"agree": 0, "disagree": 1, "too_close_to_tell": 2}, "mean_difference": -0.0933, "mean_absolute_difference_as_percent_of_the_mean_size": 72.6, "mean_absolute_difference_in_changes_between_members_as_percent_of_their_mean_size": 933.3}}}]}